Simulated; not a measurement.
{"title": "Na dissolved in RhAl", "series": ["Guests in RhAl, on the Al site", "Guests in RhAl, on the Rh site", "Na in intermetallic compounds, on a host atom's site"], "method": "Plane-wave PAW DFT in our DFT code, in a neutral periodic cell of the ideal crystal, of fixed size, at 0 K, with no zero-point energy or spin–orbit coupling. The learned potential PET-OMat-S 1.0 proposed starting structures, and gives none of the values. r²SCAN relaxed them with quicker settings: a 2×2×2 k-mesh, a smearing of 0.2 eV, coarser grids, larger cores for a host's late metals, and plane waves that fade out around 390 eV. r²SCAN's energies are single points at those structures, on a 8×8×8 mesh (interpolated from a coarser one) with that cutoff at 450 eV and a search for lower electronic and magnetic states, and are extrapolated from a smearing of 0.1 eV to none. PBEsol, RPBE and optB86b-vdW gave single points on the coarse mesh, with spin only where r²SCAN has moments and with those structures stretched to each one's own lattice, and take r²SCAN's correction for the mesh.", "definitions": "A solution energy is that of putting one guest atom in the crystal, and is positive where that costs energy. The guest comes from body-centred cubic Na. A removed host atom goes to a reservoir at either of two limits. Each is where the host meets that pure element (face-centred cubic Rh; face-centred cubic Al) or, if that comes first, where the other element's vacancies cost nothing. Each method has its own limits, which are named as in r²SCAN. These are outer bounds, which ignore antisites, the host's other compounds and any that the guest would form. A relaxation volume is by how much the defect would swell a free crystal, from the cell's pressure. The strain energy is roughly what that swelling would take off the solution energy, and hasn't been taken off. A route's highest saddle includes the making of any vacancy, and so is its activation energy in equilibrium, along its easiest direction. Routes and sites that aren't listed aren't compared, and may be lower.", "known_errors": "These solution energies haven't been checked against measurements. In compounds, activation energies were on average 51% off the measured ones, and 9 of 10 were too high. That misses our mark for the values. In tests, a final mesh 1.6 times as dense moved 9 solution energies by 0.03 eV on average (0.9% of their size, and 0.06 eV at most). Cells of twice the size moved 15 solution energies by 0.05 eV on average (1.4% of their size, and 0.19 eV at most). VASP in our DFT code's place moved 9 solution energies by 0.01 eV on average (0.3% of their size, and 0.03 eV at most).", "doubts": ["Some of these results are doubtful; see the notes after them."], "host": {"name": "RhAl", "structure": "CsCl type", "space_group": "Pm-3m (221)", "r²SCAN lattice constants, Å": [2.979, 2.979, 2.979], "r²SCAN bulk modulus, GPa": 213, "supercell": "108 sites, at least 12.64 Å from their images", "formation energy, eV per atom": {"r²SCAN": -1.16, "PBEsol": -1.09, "RPBE": -1.06, "optB86b-vdW": -1.07}, "r²SCAN mean Bader charges, e": {"Rh": -2.15, "Al": 2.15}, "r²SCAN chemical potentials, in eV from the pure elements'": {"Rh-rich (where Al vacancies cost nothing)": {"Rh": -0.2, "Al": -2.13}, "Al-rich (where Rh vacancies cost nothing)": {"Rh": -1.98, "Al": -0.34}}}, "sites": {"on the Rh site": {"solution energy, eV": {"against pure Rh": {"r²SCAN": 3.85, "PBEsol": 3.77, "RPBE": 3.76, "optB86b-vdW": 3.64}, "Rh-rich (where Al vacancies cost nothing)": {"r²SCAN": 3.65, "PBEsol": 3.77, "RPBE": 3.52, "optB86b-vdW": 3.52}, "Al-rich (where Rh vacancies cost nothing)": {"r²SCAN": 1.87, "PBEsol": 1.84, "RPBE": 1.93, "optB86b-vdW": 1.79}}, "agreement": "r²SCAN, PBEsol, RPBE and optB86b-vdW put its value against pure Rh from 3.64 to 3.85 eV, a spread of 5% of r²SCAN's value.", "in r²SCAN": {"guest's nearest atoms' distances, Å": {"Al": [2.64, 2.64, 2.64, 2.64, 2.64, 2.64, 2.64, 2.64], "Rh": [2.99, 2.99, 2.99, 2.99, 2.99, 2.99]}, "guest's Bader charge, e": 0.72, "guest's Bader volume, Å³": 6.4, "guest's moment, μB": 0.0, "relaxation volume, Å³": 6.2, "those distances in the perfect crystal, Å": {"Al": [2.58, 2.58, 2.58, 2.58, 2.58, 2.58, 2.58, 2.58], "Rh": [2.98, 2.98, 2.98, 2.98, 2.98, 2.98]}, "guest's distance from the site, Å": 0.0, "largest move of a host atom, Å": 0.06, "strain energy of the fixed cell, eV": 0.02, "atoms around the guest (x y z from it, Å)": "Al -1.53 1.53 -1.53; Al -1.53 -1.53 -1.53; Al 1.53 1.53 -1.53; Al -1.53 -1.53 1.53; Al -1.53 1.53 1.53; Al 1.53 -1.53 1.53; Al 1.53 -1.53 -1.53; Al 1.53 1.53 1.53; Rh 0.00 0.00 -2.99; Rh 0.00 0.00 2.99; Rh 0.00 -2.99 0.00; Rh 0.00 2.99 0.00; Rh -2.99 0.00 0.00; Rh 2.99 0.00 0.00"}}, "on the Al site": {"solution energy, eV": {"against pure Al": {"r²SCAN": 2.31, "PBEsol": 2.44, "RPBE": 2.33, "optB86b-vdW": 2.18}, "Rh-rich (where Al vacancies cost nothing)": {"r²SCAN": 0.18, "PBEsol": 0.27, "RPBE": 0.44, "optB86b-vdW": 0.16}, "Al-rich (where Rh vacancies cost nothing)": {"r²SCAN": 1.96, "PBEsol": 2.2, "RPBE": 2.03, "optB86b-vdW": 1.89}}, "agreement": "r²SCAN, PBEsol, RPBE and optB86b-vdW put its value against pure Al from 2.18 to 2.44 eV, a spread of 11% of r²SCAN's value.", "in r²SCAN": {"guest's nearest atoms' distances, Å": {"Rh": [2.66, 2.66, 2.66, 2.66, 2.66, 2.66, 2.66, 2.66], "Al": [2.96, 2.96, 2.96, 2.96, 2.96, 2.96]}, "guest's Bader charge, e": 0.75, "guest's Bader volume, Å³": 6.1, "guest's moment, μB": 0.0, "relaxation volume, Å³": 2.7, "those distances in the perfect crystal, Å": {"Rh": [2.58, 2.58, 2.58, 2.58, 2.58, 2.58, 2.58, 2.58], "Al": [2.98, 2.98, 2.98, 2.98, 2.98, 2.98]}, "guest's distance from the site, Å": 0.0, "largest move of a host atom, Å": 0.08, "strain energy of the fixed cell, eV": 0.0, "atoms around the guest (x y z from it, Å)": "Rh -1.53 1.53 1.53; Rh 1.53 -1.53 -1.53; Rh -1.53 -1.53 1.53; Rh 1.53 1.53 -1.53; Rh -1.53 -1.53 -1.53; Rh 1.53 -1.53 1.53; Rh -1.53 1.53 -1.53; Rh 1.53 1.53 1.53; Al 0.00 0.00 2.96; Al 2.96 0.00 0.00; Al 0.00 0.00 -2.96; Al 0.00 -2.96 0.00; Al 0.00 2.96 0.00; Al -2.96 0.00 0.00"}}}, "compared": {"Rh-rich (where Al vacancies cost nothing)": {"lowest of these sites": {"r²SCAN": "Al site", "PBEsol": "Al site", "RPBE": "Al site", "optB86b-vdW": "Al site"}, "each route's highest saddle over the guest on its lowest site, eV": {"by Rh vacancies": {"r²SCAN": 8.68, "PBEsol": 8.81, "RPBE": 7.67, "optB86b-vdW": 8.29}, "by Al vacancies": {"r²SCAN": 2.34, "PBEsol": 2.32, "RPBE": 2.05, "optB86b-vdW": 2.12}}, "lowest of these routes": {"r²SCAN": "by Al vacancies", "PBEsol": "by Al vacancies", "RPBE": "by Al vacancies", "optB86b-vdW": "by Al vacancies"}}, "Al-rich (where Rh vacancies cost nothing)": {"lowest of these sites": {"r²SCAN": "Rh site", "PBEsol": "Rh site", "RPBE": "Rh site", "optB86b-vdW": "Rh site"}, "each route's highest saddle over the guest on its lowest site, or in a pair with a vacancy where that lies lower, eV": {"by Rh vacancies": {"r²SCAN": 3.56, "PBEsol": 3.5, "RPBE": 3.14, "optB86b-vdW": 3.33}, "by Al vacancies": {"r²SCAN": 4.35, "PBEsol": 4.75, "RPBE": 3.86, "optB86b-vdW": 4.08}}, "such a pair's depth under the lowest site, with its vacancy paid for and with no clusters, eV": {"on Rh sites": {"r²SCAN": 0.14, "PBEsol": 0.13, "RPBE": 0.13, "optB86b-vdW": 0.13}}, "lowest of these routes": {"r²SCAN": "by Rh vacancies", "PBEsol": "by Rh vacancies", "RPBE": "by Rh vacancies", "optB86b-vdW": "by Rh vacancies"}}}, "notes_on_the_results": {"doubts": ["The route by Rh vacancies has doubts, which its own record lists.", "The route by Al vacancies has doubts, which its own record lists."]}, "run_times": ["r²SCAN relaxation of the perfect supercell, in our DFT code (108 atoms): 87 s on 16 vCPUs (AMD EPYC).", "r²SCAN single points at the full cutoff, on the fine mesh with a search for lower electronic states, and on the coarse mesh, in our DFT code, 3 runs (108 atoms): 45 to 48 s each on one H100.", "single points in PBEsol, RPBE, optB86b-vdW, in our DFT code, 3 runs (108 atoms): 11 to 14 s each on one H100.", "relaxations of a reference crystal or molecule in each functional, in our DFT code, 8 runs (1 to 2 atoms): 5 to 16 s each on 8 vCPUs (AMD EPYC).", "a search for single sites' forms with the learned potential PET-OMat-S 1.0, which only proposes structures, 2 runs (108 atoms): 68 to 70 s each on 4 vCPUs (AMD EPYC).", "r²SCAN relaxations of one site, in our DFT code, 2 runs (108 atoms): 27 to 41 s each on 8 vCPUs (AMD EPYC)."]}